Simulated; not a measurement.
{"formula": "AgSeO3", "space_group": "P2_1/m", "property": "Bader charges", "method": {"name": "r²SCAN+rVV10, with Bader's analysis of the density", "program": "our DFT code", "known_error": "In our tests on over 100 crystals, our DFT code's and VASP's mean charges of an element differed by 0.01 e in the median, and by about 0.3 e at most, in perchlorates, where our DFT code's match a calculation with all the electrons."}, "notes": ["A Bader charge is not an oxidation state: in a salt it's usually smaller, and in an alloy it also counts how the atoms share the space.", "Our own script averages the atoms' charges, and gives any maximum of the density on a bond between two like atoms of a non-metal or metalloid to those atoms.", "Electrons between the atoms, as in an electride, count as an atom's unless the density has a maximum there.", "The remaining notes are on the crystal's structure and ground state.", "Without a U, r²SCAN+rVV10 can turn an insulating oxide or halide with moments into a metal.", "r²SCAN+rVV10 can give a metal moments that are too large, or that the real one lacks, and can choose the wrong order."], "caution": "The crystal's structure or ground state is in some doubt; see the notes after the results.", "values": {"mean_charges_e": {"Ag": 0.91, "Se": 2.2, "O": -1.03}, "mean_basin_volumes_Å3": {"Ag": 17.8, "Se": 12.4, "O": 13.4}}, "structure": {"cell": {"a": 3.738, "b": 5.32, "c": 7.098, "beta": 95.05}, "sites": [["Ag", "2e", 0.2283, 0.25, 0.3438], ["Se", "2e", 0.3021, 0.25, 0.8269], ["O", "2e", 0.7315, 0.25, 0.9251], ["O", "4f", 0.2776, 0.003, 0.6736]], "relaxed_in": "r²SCAN+rVV10", "starting_structure": "a calculated one from the Alexandria database"}, "ground_state": {"method": "r²SCAN+rVV10", "program": "our DFT code", "energy_above_hull_meV_per_atom": 125, "magnetic_order": "ferromagnetic", "kind_of_order_is_decided_in_this_method": false}, "notes_on_the_results": {"notes": ["The remaining notes are on the crystal's structure and ground state.", "Another structure of this formula, one built by analogy in space group Pnma, lies 105 meV per atom below the crystal.", "The magnetic order is undecided, since the lowest states are too close to rank with confidence."]}, "run_times": {"this_property": ["Our DFT code, r²SCAN+rVV10 single point with Bader charges (10 atoms, 672 k-points, spin-polarised): 55 s on 16 vCPUs (Intel Xeon)."]}}